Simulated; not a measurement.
{"formula": "Cs2SrCo3F12", "space_group": "C2/m", "property": "relaxed structure and formation energy", "method": {"name": "r²SCAN+U (U = 2.3 eV on Co)", "program": "dft", "known_error": "On oxides and halides with a U in our tests, it missed measured formation enthalpies by 0.03 eV per atom and volumes by 1% on average. Its competing phases and elements may have used any of our builds. Put on one zero, their energies agreed within 0.13 meV per atom in nine of ten, but about one magnetic run in fifty ended in another state."}, "notes": ["A learned potential took the relaxation's first steps, and DFT finished it. No distortion of lower symmetry was looked for, except any that an order of spins or orbitals brings, so the crystal may be unstable against one.", "The hull is built from a list of measured and predicted phases of these elements, in the same method. Most of those were relaxed by a learned potential and then loosely by DFT, which in a few left the potential's cell as it was.", "The energies of the metals with a U, and of O₂, F₂ and Cl₂, each have a shift that is fitted to measured formation enthalpies.", "In our tests on fluorides of Cr and Co, the method favoured the metal's higher valence by about 0.2 eV per metal atom, which bears on the energy above the hull.", "A label such as Co1 counts that element's sites, in the structure's order.", "The formation energy is relative to bcc Cs, fcc Sr (ferromagnetic in r²SCAN, unlike the real metal; the moments lower that metal by about 8 meV per Sr atom), Co's fitted energy and F₂'s fitted energy.", "Our list of phases has no other structure of this formula, so none was compared.", "In our tests on five chlorides and bromides, the gap in r²SCAN with a U was up to 1.5 eV too narrow. We have tested no fluoride, whose gap may be several eV too narrow.", "r²SCAN+U can choose the wrong magnetic order, or give one to a crystal that really has none.", "With a U, an order of the d orbitals can distort a crystal far more than it really does."], "caution": "Some of these results are doubtful; see the notes after them.", "values": {"formation_energy_eV_per_atom": -2.787, "energy_above_hull_meV_per_atom": 14, "band_gap_eV": 0.54, "gap_is_direct": false, "least_direct_gap_eV": 0.57, "density_g_per_cm3": 4.33, "volume_Å3_per_atom": 16.15, "magnetic_order": "ferrimagnetic", "kind_of_order_is_decided_in_this_method": false, "net_moment_μB_per_formula_unit": 3.0, "dimensions_of_bonding": 3, "is_polar": false, "nearest_neighbours_Å": {"Co–F": 1.85, "Sr–F": 2.35, "Cs–F": 2.99}, "neighbours": {"Cs": "10 F at 2.99 to 3.47 Å [3 more F at 3.71 to 3.78 Å]", "Sr": "8 F (2 at 2.35, 4 at 2.56 and 2 at 2.70 Å) [SrF₈ hexagonal bipyramid]", "Co1": "6 F (2 at 2.00 and 4 at 2.07 Å) [CoF₆ octahedron, angles 84 to 96°]", "Co2": "6 F (2 at 1.85, 2 at 1.94 and 2 at 1.97 Å) [CoF₆ octahedron, angles 84 to 96°]", "F1": "1 Co at 2.00 Å, 1 Sr at 2.35 Å and 1 Cs at 2.99 Å", "F2": "2 Co at 1.97 Å (141° apart), 1 Sr at 2.70 Å and 1 Cs at 3.47 Å", "F3": "2 Co at 1.94 and 2.07 Å (140° apart) and 2 Cs at 3.26 and 3.30 Å", "F4": "1 Co at 1.85 Å, 1 Sr at 2.56 Å and 2 Cs at 3.08 and 3.19 Å"}, "shortest_distances_of_other_pairs_Å": {"Sr–Co": 3.63, "Co–Co": 3.71}, "lowest_mixture_of_other_formulas": [{"formula": "CsCo2F6", "space_group": "Imma", "share_of_atoms": 0.5, "formation_energy_eV_per_atom": -2.489, "structure_is_by_analogy": true}, {"formula": "CsCoF4", "space_group": "I4/mcm", "share_of_atoms": 0.333, "formation_energy_eV_per_atom": -2.541, "structure_is_from": "the Materials Project"}, {"formula": "SrF2", "space_group": "Fm-3m", "share_of_atoms": 0.167, "formation_energy_eV_per_atom": -4.254, "structure_is_from": "the Materials Project"}], "energy_above_that_mixture_meV_per_atom": 14}, "structure": {"cell": {"a": 12.493, "b": 7.421, "c": 7.645, "beta": 124.88}, "sites": [["Cs", "4i", 0.3931, 0, 0.6238], ["Sr", "2a", 0, 0, 0], ["Co", "2c", 0, 0, 0.5], ["Co", "4e", 0.25, 0.25, 0], ["F", "4i", 0.1012, 0, 0.3708], ["F", "4i", 0.2397, 0, 0.0759], ["F", "8j", 0.1149, 0.207, 0.7015], ["F", "8j", 0.1198, 0.2929, 0.0399]], "relaxed_in": "r²SCAN+U (U = 2.3 eV on Co)", "before_relaxation": {"source": "a calculated one from the Alexandria database", "space_group": "R-3m", "cell": {"a": 7.637, "c": 18.077}, "sites": [["Cs", "6c", 0, 0, 0.388], ["Sr", "3a", 0, 0, 0], ["Co", "9d", 0.5, 0, 0.5], ["F", "18h", 0.1271, 0.8729, 0.1616], ["F", "18h", 0.1662, 0.8338, 0.7277]]}}, "notes_on_the_results": {"notes": ["The crystal's relaxation moved far from the starting structure.", "The crystal's relaxation began in space group R-3m with 18 atoms in the primitive cell, and didn't keep that symmetry.", "Through its 8 F, Sr shares edges with 4 Co, and corners with 2 Co. Through its 6 F, Co1 shares corners with 2 Sr and 4 Co (Co–F–Co 140°). Through its 6 F, Co2 shares edges with 2 Sr, and corners with 4 Co (Co–F–Co 140 to 141°). That count leaves out Cs.", "The magnetic order is undecided, since the lowest states are too close to rank with confidence.", "Occupations of the d shells' natural orbitals, out of 1 for each spin, with U = 2.3 eV on Co: Co1, majority 1.00 × 4, 0.99 and minority 1.00, 0.98, 0.10, 0.08, 0.03; Co2, majority 1.00 × 3, 0.99 × 2 and minority 1.00, 0.31, 0.19, 0.13, 0.11.", "The electrons with a U may settle in several states, and this is the lowest that a search found in this cell. The orbitals with a U have less symmetry than the starting structure, and the atoms were free to follow.", "The band gap runs from the top of the valence bands at the zone-boundary point k = (0.5, 0.5, 0) in the minority spin to the bottom of the conduction bands at the zone-boundary point k = (0.5, 0.5, −0.5) in the other. The least direct gap within one spin lies at the zone-boundary point k = (0.5, 0.5, −0.5). Here k is in the reciprocal axes of the conventional cell."]}, "run_times": {"relaxation_and_ground_state": ["The learned potential PET-OMat, first guess at the structure, which DFT may not use (18 atoms): 8 s on 4 vCPUs (AMD EPYC).", "r²SCAN+U single point, 8 runs (18 atoms): from 22 s (4×4×4 k-mesh, light settings) to 75 s (36 k-points, spin-polarised) on 4 vCPUs (Intel Xeon), summing to 5.9 min.", "r²SCAN+U single point, 15 runs (spin-polarised): from 15 s (18 atoms, 72 k-points, light settings) to 77 s (18 atoms, 128 k-points) on 16 vCPUs (Intel Xeon), summing to 10 min.", "r²SCAN+U search for the lowest filling of the orbitals, 3 runs (18 atoms, spin-polarised, light settings): from 47 s (12 k-points) to 31 min (2×2×2 k-mesh) on 4 vCPUs (Intel Xeon), summing to 55 min.", "r²SCAN+U relaxation, 4 runs (spin-polarised): from 39 s (18 atoms, 4×4×4 k-mesh, 7 steps) to 11 min (18 atoms, 144 k-points, 26 steps) on 16 vCPUs (Intel Xeon), summing to 15 min.", "r²SCAN+U single point with band energies, 2 runs (18 atoms, 128 k-points, spin-polarised): 39 s (bands at 258 k-points) and 55 s (bands at 52 k-points) on 16 vCPUs.", "Together these used 11 vCPU-hours."]}}